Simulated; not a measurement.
{"series": "Fe between the atoms in Al2O3, at each charge, as a scatterer of heat", "what_changes": "the charge", "about": "These values are gathered from the members' own records, and the series may have further members that aren't given here. A pair of members is compared in the methods that have both. The methods disagree on it if two put it in opposite orders, each by more than any stated margin, and it's otherwise too close to tell if one is within that margin. Signs are counted likewise. A percentage is null where the mean size is within the margin. Agreement between methods doesn't show that they're right.", "quantities": [{"quantity": "the thermal resistivity that 1e20 defects per cm³ add at 300 K, in m K/kW", "methods_and_checks": ["Each value is from VASP's force constants in that method, our T-matrix for one defect, and phono3py's Boltzmann equation, with our own sum over the three lowest branches. HSE06 and PBEsol take part of their force constants from r²SCAN, so the three aren't independent. Scattering by free carriers is left out, and for dopants that give them the measured added resistivity is typically four times r²SCAN's. For other impurities r²SCAN's is typically off by a factor of 1.6, either way. Both missed our pass mark of 1.5. Defects nearly always lower the conductivity, so the tally of signs says little here."], "members": [{"member": "a charge of +3", "r²SCAN": 10.0, "HSE06": 10.5, "PBEsol": 10.9}, {"member": "a charge of +2", "r²SCAN": 6.85, "HSE06": 6.91, "PBEsol": 7.33}, {"member": "a charge of +1", "r²SCAN": 10.5, "HSE06": 10.6, "PBEsol": 11.1}, {"member": "a charge of 0", "r²SCAN": 13.3, "HSE06": 12.7, "PBEsol": 14.0}], "agreement": {"all methods": {"on_each_member's_sign": {"agree": 4, "disagree": 0}, "on_each_pair's_order": {"agree": 6, "disagree": 0}}, "HSE06 against r²SCAN": {"on_each_member's_sign": {"agree": 4, "disagree": 0}, "on_each_pair's_order": {"agree": 6, "disagree": 0}, "mean_difference": 0.015, "mean_absolute_difference_as_percent_of_the_mean_size": 3.1, "mean_absolute_difference_in_changes_between_members_as_percent_of_their_mean_size": 16.8}, "PBEsol against r²SCAN": {"on_each_member's_sign": {"agree": 4, "disagree": 0}, "on_each_pair's_order": {"agree": 6, "disagree": 0}, "mean_difference": 0.67, "mean_absolute_difference_as_percent_of_the_mean_size": 6.6, "mean_absolute_difference_in_changes_between_members_as_percent_of_their_mean_size": 6.9}}}, {"quantity": "the fall in the conductivity, as a mean over directions, at 300 K with 1e20 defects per cm³, in per cent", "methods_and_checks": ["Each value is from VASP's force constants in that method, our T-matrix for one defect, and phono3py's Boltzmann equation, with our own sum over the three lowest branches. HSE06 and PBEsol take part of their force constants from r²SCAN, so the three aren't independent. Scattering by free carriers is left out, and for dopants that give them the measured added resistivity is typically four times r²SCAN's. For other impurities r²SCAN's is typically off by a factor of 1.6, either way. Both missed our pass mark of 1.5. Defects nearly always lower the conductivity, so the tally of signs says little here."], "members": [{"member": "a charge of +3", "r²SCAN": 28.0, "HSE06": 27.9, "PBEsol": 28.0}, {"member": "a charge of +2", "r²SCAN": 21.0, "HSE06": 20.2, "PBEsol": 20.8}, {"member": "a charge of +1", "r²SCAN": 29.0, "HSE06": 28.1, "PBEsol": 28.4}, {"member": "a charge of 0", "r²SCAN": 34.0, "HSE06": 31.8, "PBEsol": 33.5}], "agreement": {"margin": 1.0, "all methods": {"on_each_member's_sign": {"agree": 4, "disagree": 0}, "on_each_pair's_order": {"agree": 5, "disagree": 0, "too_close_to_tell": 1}}, "HSE06 against r²SCAN": {"on_each_member's_sign": {"agree": 4, "disagree": 0}, "on_each_pair's_order": {"agree": 5, "disagree": 0, "too_close_to_tell": 1}, "mean_difference": -1.0, "mean_absolute_difference_as_percent_of_the_mean_size": 3.6, "mean_absolute_difference_in_changes_between_members_as_percent_of_their_mean_size": 16.0}, "PBEsol against r²SCAN": {"on_each_member's_sign": {"agree": 4, "disagree": 0}, "on_each_pair's_order": {"agree": 5, "disagree": 0, "too_close_to_tell": 1}, "mean_difference": -0.325, "mean_absolute_difference_as_percent_of_the_mean_size": 1.2, "mean_absolute_difference_in_changes_between_members_as_percent_of_their_mean_size": 5.3}}}]}